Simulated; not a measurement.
{"formula": "Tl3Cr2Cl7", "space_group": "I4/mmm", "property": "magnetic ordering temperature, exchange couplings and magnons", "method": {"name": "r²SCAN linear response, with a classical Monte Carlo", "program": "The DFT code and UppASD 6.0.2", "known_error": "For each of ten metals of 3d elements in our tests, it gave too high an ordering temperature, by a factor of up to two, and for SrFeO₃ by four."}, "notes": ["These values belong to the calculated collinear order, which may well not be the real one, and another order would have others.", "The spins are turned slightly, with all the electrons free to relax, and the energy is mapped on E = −Σ J e·e over pairs of unit vectors, so a positive J favours parallel spins.", "The response is on a k-mesh of 288 points, with 132 empty bands and a smearing of 0.1 eV.", "The response leaves out the U with which the crystal was relaxed.", "The Curie–Weiss temperature is much rougher than an ordering temperature, and can have the wrong sign where couplings compete.", "A coupling's neighbours are the number of such pairs that an atom of its first site has, on average.", "The values leave out spin–orbit coupling.", "The remaining notes are on the crystal's structure and ground state.", "r²SCAN+U+rVV10 can choose the wrong magnetic order, or give one to a crystal that really has none."], "caution": "Some of these results are doubtful; see the notes after them.", "values": {"curie_temperature_K": 388, "mean_field_temperature_K": 703, "curie_weiss_temperature_K": 703, "model_keeps_the_order": true, "magnon_bandwidth_meV": 177, "mean_spins_with_what_they_induce_μB": {"Cr": 4.0}, "chief_couplings": [{"pair": "Cr–Cr", "distance_Å": 4.91, "neighbours": 4, "J_meV": 33.9}, {"pair": "Cr–Cr", "distance_Å": 4.96, "neighbours": 1, "J_meV": 40.9}, {"pair": "Cr–Cr", "distance_Å": 9.83, "neighbours": 4, "J_meV": 1.5}]}, "structure": {"cell": {"a": 4.913, "c": 25.44}, "sites": [["Tl", "2a", 0, 0, 0], ["Tl", "4e", 0, 0, 0.1825], ["Cr", "4e", 0, 0, 0.4026], ["Cl", "2b", 0, 0, 0.5], ["Cl", "4e", 0, 0, 0.3058], ["Cl", "8g", 0, 0.5, 0.095]], "relaxed_in": "r²SCAN+U+rVV10 (U = 1 eV on Cr)", "starting_structure": "a calculated one from the Alexandria database"}, "ground_state": {"method": "r²SCAN+U+rVV10", "program": "dft", "energy_above_hull_meV_per_atom": 22, "magnetic_order": "ferromagnetic", "kind_of_order_is_decided_in_this_method": false}, "notes_on_the_results": {"notes": ["An oxide or a halide without a gap is often a false metal, whose couplings can be far from the real crystal's.", "In this calculation it is a metal.", "All of one atom's couplings add up to: Cr +182 meV. The model fades them out between 7 and 14 Å, and each sum is of the faded ones, though the chief couplings are given whole.", "This order isn't quite stable in the model, but cooling it in UppASD finds nothing that is lower by a thousandth of its energy.", "In one direction its order has next to no stiffness, since its layers or chains are hardly coupled or since couplings cancel, and a lone layer or chain of such spins never quite orders. So the Monte Carlo's figure is only an estimate: the temperature at which the order spreads across the finite sample that was simulated, or across one of its layers. Whether and where the real crystal orders would depend on its anisotropy and on quantum fluctuations, which are left out.", "The magnons are from linear spin-wave theory without anisotropy, and some spins twist almost freely, at least in one direction, so no stiffness is given for the long waves. The higher magnons would be broadened by the electrons' spin flips.", "The remaining notes are on the crystal's structure and ground state.", "The magnetic order is undecided, since the lowest states are too close to rank with confidence.", "The Cr ions lie on a symmetry axis and, by a rough count from the net moment, may have their d level partly filled, and no run started from a Jahn–Teller distortion that alternates from ion to ion. So r²SCAN+U+rVV10 could have missed a gap that needs such a distortion, or an order of the orbitals or charges.", "The crystal comes out as a metal with its U, which suits insulators: a U favours moments, and an order of charges or orbitals that would open a gap can be missed."]}, "run_times": {"this_property": ["r²SCAN single point (12 atoms, 64 k-points, spin-polarised, light settings): 35 s on 4 vCPUs (Intel Xeon).", "r²SCAN single point with exchange couplings (12 atoms, 288 k-points, spin-polarised): 18 min on 16 vCPUs (Intel Xeon).", "UppASD, classical Heisenberg Monte Carlo temperature scan with the model's ground state and spin waves (2 spins and 69 couplings per cell, supercells of some thousands of spins): 66 s on 16 vCPUs (AMD EPYC).", "Together these used 5.1 vCPU-hours."]}}